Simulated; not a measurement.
{"title": "A matched pair for the selective deposition of Ru: Ru(chd)(CO)₃, with Hacac as the inhibitor, on Cu(111) and on SiOCH", "precursor": "Ru(chd)(CO)₃ [tricarbonyl(1,3-cyclohexadiene)ruthenium]", "inhibitor": "Hacac [acetylacetone (enol)]", "co-reactant": "H₂ [hydrogen]", "series": ["Selective deposition: each precursor, after Hacac [acetylacetone (enol)], on two surfaces. The first is bare Cu(111), and the second is methylated amorphous SiO₂ (a model of SiOCH), with 2.8 Si–CH₃ and 1.4 OH per nm²", "Selective deposition: Ru(chd)(CO)₃ [tricarbonyl(1,3-cyclohexadiene)ruthenium], after each inhibitor, on two surfaces. The first is bare Cu(111), and the second is methylated amorphous SiO₂ (a model of SiOCH), with 2.8 Si–CH₃ and 1.4 OH per nm²"], "method": "Plane-wave PAW DFT, on periodic slabs. Learned potentials quenched any glass and proposed the poses and paths, and r²SCAN+rVV10 refined the lowest, so it gives the structures, bond lengths and charges. The other functionals' energies are single points on those structures, with hybrids only where the slab has a gap. A lower pose or path may exist, and only a few sorts of first reaction were searched. On a layer those were up to three sorts at what is left of the surface, and one attack on the inhibitor.", "known_errors": "Such calculations failed our test of whether they predict a measured selectivity. A kinetic rule, which we fixed beforehand, turned their energies into a call of growth on one surface, on the other, or with no selectivity. It was right for 22 of 50 published cases (44%), where always saying “no selectivity” is right for 25. Of the 25 selective cases it got 6 and had 3 backwards, and it called 9 of the other 25 selective. Where all the functionals agreed it was right for 19 of 38. On 24 further cases it got 11, as does that same guess. This tests the slabs, the energies and that rule together, and says nothing of any one energy's accuracy. The simpler comparisons of rates that are given here weren't tested themselves, and neither they nor the methods' agreement should be read as a forecast of whether or where a film grows. Each surface is one small, ideal patch, which is taken to stay as it is. A rate is that of the most reactive site that was found, however scarce, so a face with few such sites can seem as reactive as one with many. Steps, grain boundaries, dirt, later reactions, the precursor's decomposition in the gas and the growth of nuclei are left out, so a ratio of first steps' rates isn't a film's selectivity. This method's transition states missed our check against measurements: r²SCAN+rVV10 put 18 of 19, mostly of small molecules on silicon and metals, lower against the gas than experiments do, and was off by 0.38 eV on average (76% of their mean size, or 3.7 decades in a rate at 250 °C), and rev-vdW-DF2 by 0.30 eV (59%). A second check judged r²SCAN+rVV10's mean errors by pass marks that we fixed beforehand. Its measurements are mostly of small molecules, and its desorptions mostly of weakly bound ones, near 200 K. The 55 free-energy barriers to desorption from metals were 22% off, mostly too high, which passes, but is no better than guessing one value for all (rev-vdW-DF2 was 30% off, mostly too low, and misses). Without Au and Ag r²SCAN+rVV10's error is 32%, which would miss. The 31 on bare oxides and graphite were 18% off, which passes (rev-vdW-DF2 was 29% off, and misses). The 20 prefactors of desorption were 1.5 decades off, mostly too high, which only just passes, but is no better than guessing one value for all. The 16 free-energy barriers to a first reaction on metals were 26% off, mostly too low, which misses (rev-vdW-DF2 was 26% off, mostly too low, and misses). The 14 free-energy barriers to a layer's decomposition on metals were 51% off, mostly too high, which misses, and is no better than guessing one value for all (rev-vdW-DF2 was 50% off, and misses). The worst was four times too high, in a perfect layer that left its fragments no free site, and 3 more layers gave no value. The 10 chances that a precursor reacts at a collision were 4.2 decades off, too high in 8, which misses, and is no better than guessing one value for all (rev-vdW-DF2 was 4.0 decades off, too high in 8, and misses). About half of those references are our estimates from the dose that saturates a face, whereas the calculation is for its best site. The 12 chances that H₂ or CH₄ reacts at a collision with a metal were 1.6 decades off, too high in 12, which passes (rev-vdW-DF2 was 1.0 decades off, too high in 10, and passes). The 43 full layers' densities were 27% off, which misses. On metals the outcome was right for 42 of 43 molecules that react on heating, and 18 of 27 that leave whole, which misses. Another 5 of its slowest cases hadn't ended. No rate was checked for a precursor of Mo, Ru or Hf, on a native oxide, or for any precursor on a layer. The SiOCH slab may not be in its lowest form. ", "definitions": "Energies are electronic ones, in eV, with no zero-point term. A binding energy, a top and a reaction energy count from the surface and the molecule apart, and are negative where they lie lower. A reaction's top is its highest saddle, or what stands in for one, and its products may lie higher still. Its barrier is that top above the whole molecule's bound state, as it's given. No barrier was searched between that state and the gas or a path's start, so the desorption barrier is taken as the binding's size. A reaction's values are those of the site where its path was followed, and its product may lie lower at another. A table of the fastest reaction's rates takes each method's own fastest at each temperature. But on a layer each reaction's way in from the gas was followed too, and gives the top where it's the harder step. A layer's loss counts from the intact layer, with any co-reactant apart. It's that of one of the better-held molecules, so a weaker one may go sooner, and the last ones later. A method that has no value for it is given r²SCAN+rVV10's in the fates. Those and the uptakes are a freshly dosed layer's, before any co-reactant. A star marks what is bound to the surface, and ·H a molecule or ligand that has taken up a hydrogen.", "rates": {"about": "Rates are by transition-state theory, from each named method's energies on r²SCAN+rVV10's structures, with a value for each temperature. The spread is the range of the methods' logarithms. rev-vdW-DF2 and optB88-vdW are close kin, so their agreement shows little. Gases are ideal, with their translation, rigid rotation, symmetry number and spin. Calculated vibrations are r²SCAN+rVV10's harmonic ones, of the whole molecule and of the surface's light atoms that it engages. A small imaginary one counts as real, and any under 50 cm⁻¹ is raised to that. Estimated vibrations come from a rule of ours, which turns a gas's rigid motions into soft vibrations and is fitted to calculated ones, so their prefactors are only typical ones. On 919 calculated states, most of them outside that fit, it misses the free energy's thermal part by 12% on average (about 13-fold in a rate at 280 °C), and by far more with bulky ligands, so it's shifted to match a like calculated state where there is one. For a bulky precursor that is bonded or reacting on an insulator's layer, that shift instead comes from fits of ours to how tightly its structure is held, made on about 4,000 calculated states. With each face left out in turn, they miss those states' thermal part by 5% on average (about threefold in a rate at 250 °C). They're less sure in the most crowded states, and at a top that is no saddle. On a conductor's layer the same fits are used, and are less sure, since they were made on insulators. They're corrected there by half of their mean miss on the clean face, for that precursor or else for others. Every site is taken to cover 0.2 nm², to match the calculated one, to ignore its neighbours and to trap each molecule that strikes it while it's empty. Desorption follows from that by detailed balance. “At once” marks a constant over kT/h, about 10¹³ s⁻¹, where this theory fails and no spread is given. A reaction's rate is how fast an unreacted site is converted for good, if that were its only reaction. A product can fall back until its by-product leaves, or until a further step uses it up, which is assumed to take a second. Only the time that a site spends unreacted is counted, so a rate can exceed that step's. A layer's group that leaves as a molecule counts as lost only once it's in the gas. An H atom that splits off an arriving molecule on a metal is assumed not to return. The rate includes the wait for a molecule, so it can't exceed the collisions, and methods that all reach that limit may still differ on the barrier. Tunnelling, other conformers and a weakly bound molecule's free gliding are left out, so the spread isn't the whole error. These are single steps on an ideal face, and not rates of growth.", "celsius": [150, 250, 350], "pressures_Pa": {"precursor": 10, "inhibitor": 100, "co-reactant": 100}}, "surfaces": {"Cu(111)": {"is": "bare Cu(111)", "work_function_eV": {"r²SCAN+rVV10": 4.93}}, "SiOCH": {"is": "methylated amorphous SiO₂ (a model of SiOCH), with 2.8 Si–CH₃ and 1.4 OH per nm²", "note": "This is one patch of 1.5 nm² of one glass, whose sites differ from each other and from other patches'. It has strained small rings, and hollows about 5 Å deep. Its methyls are all on top, where a real low-k film also has them inside, and often pores.", "slab's_band_edges_from_the_vacuum_eV": {"r²SCAN+rVV10": {"highest_filled": -7.73, "lowest_empty": -1.43}, "HSE06-D3(BJ)": {"highest_filled": -8.57, "lowest_empty": -1.24}}}}, "precursor_on_the_clean_surfaces": {"Cu(111)": {"cell": "0.88 nm², 64 atoms before the gas, 4×4 k-points and 540 eV", "doubts": ["Some of these results are doubtful; see the notes after them."], "whole_molecule": {"held_by": "2 bonds between its C and the face's Cu and 2 bonds between its Ru and the face's Cu", "shortest_distances_Å": {"its C to the face's Cu": 1.94, "its Ru to the face's Cu": 2.71}, "its_most_stretched_bond": "Ru–C, by 13%", "bader_charge_of_the_bound_molecule_e": -0.35, "binding_energy_eV": {"r²SCAN+rVV10": -1.17, "rev-vdW-DF2": -0.6, "optB88-vdW": -0.68, "spread": "0.57 eV (49%)"}, "vibrations": "calculated", "desorption": {"log10_prefactor_per_second_at_250_C": 18.4, "log10_rate_constant_per_second": {"r²SCAN+rVV10": [5.2, 7.7, 9.4], "rev-vdW-DF2": [11.9, "at once", "at once"], "optB88-vdW": [11.1, 12.5, "at once"], "spread": [6.7, null, null]}}}, "fastest_reaction_by_r²SCAN+rVV10_at_250_C": {"equation": "Ru(chd)(CO)₃ → Ru(CO)₃* + chd*", "doubts": ["Some of these results are doubtful; see the notes after them."], "sort": "scission of its Ru–chd bond", "lengths_at_its_top_Å": {"Ru–C, parting": 4.68}, "bader_charge_of_the_gas's_atoms_at_its_end_e": -0.45, "reaction_energy_eV": {"r²SCAN+rVV10": -1.77, "rev-vdW-DF2": -1.11, "optB88-vdW": -1.24, "spread": "0.66 eV (37%)"}, "vibrations": "calculated", "notes_on_the_results": {"doubts": ["Another proposed path, which might be lower, came to nothing in DFT.", "On its path the molecule comes near its periodic image, so the values include that contact.", "Its reaction energy is that of a lower form of the product, to which no way was calculated."]}}, "other_reactions": [{"equation": "Ru(chd)(CO)₃ → Ru(chd)(CO)₂* + CO*", "r²SCAN+rVV10": {"reaction_energy_eV": -1.77}, "notes_on_the_results": {"doubts": ["At 250 °C its product mostly falls back."]}}, {"equation": "Ru(chd)(CO)₃ → RuC₈H₇O₂* + H* + CO*, in which further bonds part too", "r²SCAN+rVV10": {"reaction_energy_eV": -1.48}, "notes_on_the_results": {"doubts": ["Bonds other than its own changed too, and the energies include that."]}}], "notes_on_the_results": {"doubts": ["The lowest pose, at -1.45 eV in r²SCAN+rVV10, has one of the molecule's own bonds open. It isn't taken as the bound molecule, as a reaction's path opens such a bond on its way. That can be easy, and a molecule that settles in that pose is held more firmly, and may face higher barriers, than is given."]}}, "SiOCH": {"cell": "1.45 nm², 109 atoms before the gas, 1×1 k-points and 540 eV", "whole_molecule": {"held_by": "1 hydrogen bond between its O and the face's H", "shortest_distances_Å": {"its O to the face's H": 2.04}, "bader_charge_of_the_bound_molecule_e": 0.01, "binding_energy_eV": {"r²SCAN+rVV10": -0.68, "rev-vdW-DF2": -0.6, "optB88-vdW": -0.85, "HSE06-D3(BJ)": -0.74, "ωB97M-V": -0.7, "spread": "0.25 eV (37%)"}, "vibrations": "calculated", "desorption": {"log10_prefactor_per_second_at_250_C": 18.3, "log10_rate_constant_per_second": {"r²SCAN+rVV10": [11.5, 12.8, "at once"], "rev-vdW-DF2": [12.5, "at once", "at once"], "optB88-vdW": [9.5, 11.2, 12.3], "HSE06-D3(BJ)": [10.8, 12.2, "at once"], "ωB97M-V": [11.3, 12.7, "at once"], "spread": [3.0, null, null]}}}, "fastest_reaction_by_r²SCAN+rVV10_at_250_C": {"equation": "Ru(chd)(CO)₃ → Ru(chd)(CO)₂* + CO", "sort": "loss of its CO to the gas", "lengths_at_its_top_Å": {"Ru–C, parting": 2.53, "Ru–O, forming": 2.67}, "reaction_energy_with_the_by_product_in_the_gas_eV": {"r²SCAN+rVV10": 1.0, "rev-vdW-DF2": 1.07, "optB88-vdW": 0.81, "HSE06-D3(BJ)": 0.91, "ωB97M-V": 0.68, "spread": "0.39 eV (39%)"}, "desorption_barrier_of_the_by_product_eV": {"r²SCAN+rVV10": 0.33, "rev-vdW-DF2": 0.33, "optB88-vdW": 0.4, "HSE06-D3(BJ)": 0.37, "ωB97M-V": 0.32, "spread": "0.08 eV (24%)"}, "vibrations": "calculated and estimated", "log10_prefactor_per_second_at_250_C": 12.9}, "other_reactions": [{"equation": "O–H* + Ru(chd)(CO)₃ → O–Ru(CO)₃(chd·H)*", "r²SCAN+rVV10": {"reaction_energy_eV": -0.48}, "notes_on_the_results": {"doubts": ["At 250 °C its product mostly falls back."]}}]}}, "inhibitor_on_the_clean_surfaces": {"Cu(111)": {"cell": "0.88 nm², 64 atoms before the gas, 4×4 k-points and 540 eV", "whole_molecule": {"held_by": "no bond or hydrogen bond, going by distances", "shortest_distances_Å": {"its O to the face's Cu": 2.33}, "bader_charge_of_the_bound_molecule_e": -0.06, "binding_energy_eV": {"r²SCAN+rVV10": -0.81, "rev-vdW-DF2": -0.54, "optB88-vdW": -0.69, "spread": "0.27 eV (33%)"}, "vibrations": "calculated", "desorption": {"log10_prefactor_per_second_at_250_C": 16.5, "log10_rate_constant_per_second": {"r²SCAN+rVV10": [7.9, 9.5, 10.6], "rev-vdW-DF2": [11.1, 12.2, 12.8], "optB88-vdW": [9.3, 10.7, 11.6], "spread": [3.2, 2.7, 2.2]}}}, "fastest_reaction_by_r²SCAN+rVV10_at_250_C": {"equation": "Hacac → acac* + H*, by O–H scission", "doubts": ["Some of these results are doubtful; see the notes after them."], "sort": "scission of its O–H bond", "lengths_at_its_top_Å": {"O–H, parting": 1.39}, "bader_charge_of_the_gas's_atoms_at_its_end_e": -1.04, "reaction_energy_eV": {"r²SCAN+rVV10": -1.01, "rev-vdW-DF2": -0.4, "optB88-vdW": -0.54, "spread": "0.61 eV (60%)"}, "vibrations": "calculated", "log10_prefactor_per_second_at_250_C": 12.7, "notes_on_the_results": {"doubts": ["By r²SCAN+rVV10 at 250 °C its H could return within a second, so its rate holds only if that H is carried off.", "Its reaction energy is that of a lower form of the product, to which no way was calculated."]}}, "other_reactions": [{"equation": "Hacac → C₅H₇O₂* + H*, by C–H scission", "r²SCAN+rVV10": {"reaction_energy_eV": -0.78}}]}, "SiOCH": {"cell": "1.45 nm², 109 atoms before the gas, 1×1 k-points and 540 eV", "whole_molecule": {"held_by": "1 hydrogen bond between its O and the face's H", "shortest_distances_Å": {"its O to the face's H": 1.67}, "bader_charge_of_the_bound_molecule_e": 0.04, "binding_energy_eV": {"r²SCAN+rVV10": -0.84, "rev-vdW-DF2": -0.79, "optB88-vdW": -1.01, "HSE06-D3(BJ)": -0.89, "ωB97M-V": -0.87, "spread": "0.22 eV (26%)"}, "vibrations": "calculated", "desorption": {"log10_prefactor_per_second_at_250_C": 17.5, "log10_rate_constant_per_second": {"r²SCAN+rVV10": [8.8, 10.5, 11.6], "rev-vdW-DF2": [9.4, 11.0, 12.0], "optB88-vdW": [6.8, 8.9, 10.3], "HSE06-D3(BJ)": [8.2, 10.0, 11.2], "ωB97M-V": [8.5, 10.2, 11.4], "spread": [2.6, 2.1, 1.7]}}}, "fastest_reaction_by_r²SCAN+rVV10_at_250_C": {"equation": "OH* + Hacac → acac* + H₂O", "doubts": ["Its top is the highest structure on the lowest way through all that DFT's search calculated, and may be no true saddle.", "Some of these results are doubtful; see the notes after them."], "sort": "condensation of its O–H with the face's O–H group", "lengths_at_its_top_Å": {"O–H, parting": 2.33, "Si–O, parting": 2.37, "H–O, forming": 0.98, "Si–O, forming": 1.65}, "reaction_energy_with_the_by_product_in_the_gas_eV": {"r²SCAN+rVV10": 0.31, "rev-vdW-DF2": 0.36, "optB88-vdW": 0.1, "HSE06-D3(BJ)": 0.22, "ωB97M-V": 0.09, "spread": "0.27 eV (87%)"}, "the_same_with_the_product_settled_to_a_lower_form_which_the_rates_do_not_use_eV": {"r²SCAN+rVV10": 0.0, "rev-vdW-DF2": 0.05, "optB88-vdW": -0.13, "HSE06-D3(BJ)": -0.03, "ωB97M-V": -0.12, "spread": "0.18 eV"}, "desorption_barrier_of_the_by_product_eV": {"r²SCAN+rVV10": 0.28, "rev-vdW-DF2": 0.21, "optB88-vdW": 0.26, "HSE06-D3(BJ)": 0.23, "ωB97M-V": 0.26, "spread": "0.07 eV (25%)"}, "vibrations": "calculated", "log10_prefactor_per_second_at_250_C": 11.7, "notes_on_the_results": {"doubts": ["An approximate top stands in for its transition state, so its rate is rough."]}}, "other_reactions": [{"equation": "Hacac → acac* + H*, by O–H scission, opening one of the face's Si–O bonds", "r²SCAN+rVV10": {"reaction_energy_eV": -1.02}, "notes_on_the_results": {"doubts": ["A path with a saddle 0.10 eV lower was passed over, for its poorer product or its other stages."]}}]}}, "inhibitor_layers": {"Cu(111)": {"form": "a layer of C₅H₇O₂ from Hacac, held by O–Cu bonds (Hacac → C₅H₇O₂* + ½ H₂)", "molecules_in_the_cell": 4, "molecules_per_nm2": 2.7, "height_Å": 4.5, "bonds_to_the_face": {"O–Cu": {"for_each_molecule": 3.8, "mean_Å": 2.13}}, "share_of_the_face_hidden_from_above": 0.86, "widest_opening_from_above_Å": 1.4, "widest_opening_with_one_missing_Å": 4.9, "energy_of_adding_the_first_eV": {"r²SCAN+rVV10": -0.77, "rev-vdW-DF2": -0.24, "optB88-vdW": -0.4, "spread": "0.53 eV (69%)"}, "loss_by_H₂": {"equation": "C₅H₇O₂* + H₂ → Hacac + H*", "reaction_energy_with_the_by_product_in_the_gas_eV": {"r²SCAN+rVV10": 0.6, "rev-vdW-DF2": 0.32, "optB88-vdW": 0.67, "spread": "0.35 eV (58%)"}, "vibrations": "calculated", "log10_rate_per_molecule_per_second": {"r²SCAN+rVV10": [-2.1, -1.0, -0.3], "rev-vdW-DF2": [-2.7, -1.5, -0.7], "optB88-vdW": [-3.4, -2.1, -1.2], "spread": [1.3, 1.1, 0.9]}, "notes_on_the_results": {"doubts": ["This is of H₂'s binding. No bound state of the whole molecule was found."]}}}, "SiOCH": {"form": "a layer of C₅H₇O₂ from Hacac, held by O–Si bonds, in place of some of the face's OH (Hacac + OH* → C₅H₇O₂* + H₂O)", "doubts": ["Some of these results are doubtful; see the notes after them."], "molecules_in_the_cell": 1, "molecules_per_nm2": 0.7, "height_Å": 2.1, "bonds_to_the_face": {"O–Si": {"for_each_molecule": 2.0, "mean_Å": 1.8}}, "share_of_the_face_hidden_from_above": 0.25, "widest_opening_from_above_Å": 8.6, "face's_protons_left_in_the_cell": {"O–H": 1}, "energy_of_adding_the_first_eV": {"r²SCAN+rVV10": 0.0, "rev-vdW-DF2": 0.04, "optB88-vdW": -0.14, "HSE06-D3(BJ)": -0.03, "ωB97M-V": -0.12, "spread": "0.18 eV"}, "notes_on_the_results": {"doubts": ["By r²SCAN+rVV10 this form wouldn't be taken up in 100 s at 100 Pa and then stay for a second, between 100 and 300 °C, so the layer may not form.", "The layer that we call full hides 25% of the face, not counting the face's own groups, and has an opening 8.6 Å wide. Molecules in another form might fill that."]}}}, "precursor_on_a_full_layer": {"Cu(111)": {"cell": "1.48 nm², with 164 atoms in the slab and its layer, 2×2 k-points and a cutoff of 540 eV", "doubts": ["Some of these results are doubtful; see the notes after them."], "not_searched": ["The clean face's reaction Ru(chd)(CO)₃ → RuC₈H₇O₂* + H* + CO*, in which further bonds part too wasn't searched here."], "whole_molecule": {"held_by": "no bond or hydrogen bond, going by distances", "shortest_distances_Å": {"its C to an inhibitor's H": 2.57}, "height_of_its_Ru_above_the_undisturbed_layer's_highest_heavy_atom_Å": 1.5, "bader_charge_of_the_bound_molecule_e": -0.08, "binding_energy_eV": {"r²SCAN+rVV10": -0.35, "rev-vdW-DF2": -0.16, "optB88-vdW": -0.49, "spread": "0.33 eV (94%)"}, "vibrations": "estimated", "desorption": {"log10_rate_constant_per_second": {"r²SCAN+rVV10": ["at once", "at once", "at once"], "rev-vdW-DF2": ["at once", "at once", "at once"], "optB88-vdW": ["at once", "at once", "at once"]}}}, "other_reactions": [{"equation": "Ru(chd)(CO)₃ → Ru(chd)(CO)₂* + CO*", "doubts": ["Some of these results are doubtful; see the notes after them."], "r²SCAN+rVV10": {"reaction_energy_eV": -1.24}, "notes_on_the_results": {"doubts": ["Its saddle wasn't followed down to the reactants and the products.", "The search moved inhibitors by up to 3.0 Å across the face, and the energies include that. No barrier to those moves was calculated, so the layer may block more than this shows."]}}], "notes_on_the_results": {"doubts": ["The search moved inhibitors by up to 4.6 Å across the face, and the energies include that. No barrier to those moves was calculated, so the layer may block more than this shows."]}}, "SiOCH": "It wasn't calculated, since this layer isn't shown to stay at any of these temperatures, by any of the methods."}, "precursor_on_a_layer_with_one_molecule_missing": {"SiOCH": "It wasn't calculated, since this layer isn't shown to stay at any of these temperatures, by any of the methods."}, "comparison": {"about": "These are calculated steps on ideal slabs, and no forecast of whether or where a film grows, even where the methods agree. A rule that we built on such steps called 22 of 50 published cases of selective deposition rightly (44%), where always saying “no selectivity” gets 25. What follows comes from the same states as the rates above. The precursor's uptake is how often an empty site gains it for at least a second. Where the bound molecule stays that long, every collision is assumed to count, less any that a calculated saddle before that state turns back. Otherwise it's the collisions times the chance of its likeliest reaction that leaves its central atom there. It has a range where a product can fall back or carry that atom off, or where the whole molecule, if it ignored its neighbours, would fill most sites but leaves within a second, as the further step that uses that state up takes a second or no time. Where r²SCAN+rVV10 has a by-product leave within that second, its calculated exit is the further step, and gives no range. By our own criterion the inhibitor stays where a lone molecule takes the layer's form within 100 s at 100 Pa, and then can't return to the gas within a second. A form that loses an H to a metal, or an acidic one to a bare metallic nitride's N or a metal's adsorbed O (whose hop to the metal is assumed), stays instead unless it's over 0.2 eV uphill in free energy, with that H adsorbed or gone as H₂ at 0.1 Pa, and always where we lack the H's energy. The layer is then taken to be complete, unless heat removes one of its molecules, or takes one over the top of a scission on a metal (other than a β hydrogen's), within a second, which may only thin it, and the precursor then has no rate. Nor has it where a form that wouldn't last crosses such a top, or loses one of two fragments other than H, sooner than it returns to the gas. Otherwise, where no form stays the surface is taken to be clean, though a few molecules may still break there, and where only another form does, whose layer wasn't calculated, the precursor has no rate. A layer is full by our own cut-off on what a further molecule gains, and a missing molecule's site is as it was before the inhibitor came. Further bonds, cross-links and reactions of a molecule's leftover ligands are left out, and only a few sorts of loss were searched. A form that has given off a by-product is assumed not to return, though on a hydroxylated oxide it might, by taking a neighbouring OH's proton.", "the_inhibitor's_fate": {"Cu(111)": {"note": "These leave out its decomposition, which has no calculated rate.", "r²SCAN+rVV10": ["stays unless it decomposes", "stays unless it decomposes", "stays unless it decomposes"], "rev-vdW-DF2": ["doesn't stay", "doesn't stay", "doesn't stay"], "optB88-vdW": ["reacts too slowly to stay", "stays only if its by-product can't return", "doesn't stay"]}, "SiOCH": {"r²SCAN+rVV10": ["reacts too slowly to stay", "reacts too slowly to stay", "reacts too slowly to stay"], "rev-vdW-DF2": ["reacts too slowly to stay", "reacts too slowly to stay", "reacts too slowly to stay"], "optB88-vdW": ["reacts too slowly to stay", "reacts too slowly to stay", "reacts too slowly to stay"], "HSE06-D3(BJ)": ["reacts too slowly to stay", "reacts too slowly to stay", "reacts too slowly to stay"], "ωB97M-V": ["reacts too slowly to stay", "reacts too slowly to stay", "reacts too slowly to stay"]}}, "log10_of_the_precursor's_uptake_on_Cu(111)_over_that_on_SiOCH": {"without the inhibitor": {"r²SCAN+rVV10": ["14.6 to 15.6", "12.8 to 14.8", "9.5 to 13.5"], "rev-vdW-DF2": ["11.4 to 17.6", "7.3 to 15.2", "4.5 to 13.3"], "optB88-vdW": ["9.5 to 13.3", "5.8 to 12.6", "3.2 to 11.4"], "spread": [7.0]}}, "at_250_C": {"the inhibitor": "By r²SCAN+rVV10, on Cu(111) the inhibitor stays unless it decomposes, and on SiOCH it reacts too slowly to stay. On Cu(111) the layer's form lasts only if the H that it loses is carried off. On Cu(111) H₂ removes a better-held molecule of the layer in about 10^1 s (C₅H₇O₂* + H₂ → Hacac + H*, +0.6 eV). What that leaves can differ from the calculated gap. On Cu(111) no rate is given for the layer's loss by heat. On SiOCH the inhibitor would react in about 10^4.7 s, so a longer dose or a slightly lower barrier would leave some of it. On SiOCH the inhibitor's own barrier is rough, as its top is no saddle. By rev-vdW-DF2, on Cu(111) it doesn't stay.", "without the inhibitor": "By r²SCAN+rVV10, on Cu(111) the precursor is taken up by reacting (Ru(chd)(CO)₃ → Ru(CO)₃* + chd*), at about 10^4 s⁻¹. On SiOCH the precursor is taken up by reacting (Ru(chd)(CO)₃ → Ru(chd)(CO)₂* + CO), at under 10^-10 s⁻¹, or at about 10^-9 s⁻¹ if the product of another path (O–H* + Ru(chd)(CO)₃ → O–Ru(CO)₃(chd·H)*), which can fall back, is used up at once. Its calculated uptake is at least tenfold faster on Cu(111) by all 3 methods."}}}